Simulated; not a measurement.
{"material": "amorphous Nb₀.₇Si₀.₃O₁.₇₁N₀.₄₃ on GaN", "family": "amorphous insulators on GaN and silicon carbide", "design": {"channel": "GaN", "host": "Nb", "guest": "Si", "share": 0.3, "nitrogen": 0.2}, "what": "one periodic stack of amorphous Nb₀.₇Si₀.₃O₁.₇₁N₀.₄₃ and GaN(0001), with two interfaces", "formula": "Ga120Nb25H18N137O68Si11", "method": "Quenched from the melt with the learned potential PET-MAD, and partly relaxed in r²SCAN with the channel's inner planes held. The barriers use this stack's line-up, HSE06 edges for the channel, and dielectric-dependent PBE0 edges for the vibrating glass. The channel is two mirrored halves, whose backs are capped with hydrogen and face each other across a gap.", "check_against_measurements": {"summary": "Barriers for holes were compared with 18 photoemission values from three groups, mostly of simple oxides on GaN. A change of insulator within one group's values was 0.63 eV off, against 1.03 eV for predicting no change, but among the metal oxides alone it was hardly better than predicting no change. Barriers for electrons failed the same check (1.6 eV off, no better than no change), and oxynitrides, the interface's own dipole and the other properties are unchecked.", "properties": {"barrier for holes": {"bar": "missed, with an error in a change of 0.63 eV, where 0.5 was allowed and predicting no change gives 1.03", "least_change_taken_as_resolved": "0.65 eV"}}, "failed": {"barrier for electrons": "an error in a change of 1.63 eV, against a bar of 0.50 and 1.60 for predicting no change"}}, "known_limit": "Against 12 measured cases on GaN and SiC, ten of this method's conduction edges were within about 0.8 eV, as often high as low. MgO's was about 3 eV too low, and that of an oxide of Al and Ti 1.5 eV too high. So a change in the barrier for electrons between insulators was no better than predicting none.", "caveats": ["By our own rule, a cell is partly crystallised if its cations' strongest Bragg peak is over half a perfect crystal's. Glassy ones have 0.15 to 0.4 of it, and some lie between.", "The hybrid's gaps of these glasses can miss those of real films by about 2 eV either way. Silica's is 9.9 eV against a measured 8.9 (Afanas'ev and Stesmans, 2000), and MgO's barriers on GaN are 2.3 eV for holes and 0.1 for electrons, against a measured 1.2 and 2.8 (Supardan and colleagues, 2019)."], "quench_ps": 13.8, "partly_crystallised": false, "strongest_bragg_peak_of_the_cations": 0.256, "barriers_ev": {"electrons": 0.502, "holes": 0.846}, "r2scan_gap_at_one_k_point_ev": 1.769, "largest_force_left_ev_angstrom": 0.139, "structure_from_learned_potential": {"lattice_angstrom": [[9.567, 5.524, 0.0], [-9.567, 5.524, 0.0], [0.0, 0.0, 48.392]], "sites_fractional": [["Ga", 0.9974, 0.4986, 0.5796], ["Ga", 0.1653, 0.8343, 0.5822], ["Ga", 0.9978, 0.0, 0.579], ["Ga", 0.1626, 0.3339, 0.5785], ["Ga", 0.3345, 0.6646, 0.5806], ["Ga", 0.3273, 0.1706, 0.5817], ["Ga", 0.4962, 0.4998, 0.5793], ["Ga", 0.664, 0.8303, 0.5792], ["Ga", 0.4989, 0.9967, 0.5775], ["Ga", 0.6627, 0.3298, 0.5799], ["Ga", 0.8293, 0.666, 0.578], ["Ga", 0.8299, 0.1646, 0.5788], ["N", 0.1675, 0.668, 0.5679], ["N", 0.3305, 0.0026, 0.5683], ["N", 0.1641, 0.1663, 0.5655], ["N", 0.3305, 0.4984, 0.5657], ["N", 0.498, 0.8312, 0.5655], ["N", 0.4972, 0.3326, 0.5673], ["N", 0.6635, 0.6633, 0.5654], ["N", 0.8302, 0.998, 0.5666], ["N", 0.6631, 0.1656, 0.5659], ["N", 0.8285, 0.4963, 0.5667], ["N", 0.0006, 0.8334, 0.5667], ["N", 0.9939, 0.3326, 0.566], ["Ga", 0.1675, 0.6674, 0.5269], ["Ga", 0.3321, 0.0005, 0.5269], ["Ga", 0.1669, 0.1667, 0.5259], ["Ga", 0.3332, 0.5001, 0.5259], ["Ga", 0.4996, 0.8324, 0.5258], ["Ga", 0.4994, 0.3331, 0.5266], ["Ga", 0.6661, 0.666, 0.5257], ["Ga", 0.8329, 0.9995, 0.5261], ["Ga", 0.6664, 0.1669, 0.5258], ["Ga", 0.8326, 0.4991, 0.5262], ["Ga", 0.0009, 0.8337, 0.5263], ["Ga", 0.9993, 0.3334, 0.5259], ["N", 0.0, 0.5, 0.5129], ["N", 0.1667, 0.8333, 0.5129], ["N", 0.0, 0.0, 0.5129], ["N", 0.1667, 0.3333, 0.5129], ["N", 0.3333, 0.6667, 0.5129], ["N", 0.3333, 0.1667, 0.5129], ["N", 0.5, 0.5, 0.5129], ["N", 0.6667, 0.8333, 0.5129], ["N", 0.5, 0.0, 0.5129], ["N", 0.6667, 0.3333, 0.5129], ["N", 0.8333, 0.6667, 0.5129], ["N", 0.8333, 0.1667, 0.5129], ["Ga", 0.0, 0.5, 0.4725], ["Ga", 0.1667, 0.8333, 0.4725], ["Ga", 0.0, 0.0, 0.4725], ["Ga", 0.1667, 0.3333, 0.4725], ["Ga", 0.3333, 0.6667, 0.4725], ["Ga", 0.3333, 0.1667, 0.4725], ["Ga", 0.5, 0.5, 0.4725], ["Ga", 0.6667, 0.8333, 0.4725], ["Ga", 0.5, 0.0, 0.4725], ["Ga", 0.6667, 0.3333, 0.4725], ["Ga", 0.8333, 0.6667, 0.4725], ["Ga", 0.8333, 0.1667, 0.4725], ["N", 0.1667, 0.6667, 0.4592], ["N", 0.3333, 1.0, 0.4592], ["N", 0.1667, 0.1667, 0.4592], ["N", 0.3333, 0.5, 0.4592], ["N", 0.5, 0.8333, 0.4592], ["N", 0.5, 0.3333, 0.4592], ["N", 0.6667, 0.6667, 0.4592], ["N", 0.8333, 1.0, 0.4592], ["N", 0.6667, 0.1667, 0.4592], ["N", 0.8333, 0.5, 0.4592], ["N", 0.0, 0.8333, 0.4592], ["N", 1.0, 0.3333, 0.4592], ["Ga", 0.1667, 0.6667, 0.4188], ["Ga", 0.3333, 1.0, 0.4188], ["Ga", 0.1667, 0.1667, 0.4188], ["Ga", 0.3333, 0.5, 0.4188], ["Ga", 0.5, 0.8333, 0.4188], ["Ga", 0.5, 0.3333, 0.4188], ["Ga", 0.6667, 0.6667, 0.4188], ["Ga", 0.8333, 1.0, 0.4188], ["Ga", 0.6667, 0.1667, 0.4188], ["Ga", 0.8333, 0.5, 0.4188], ["Ga", 0.0, 0.8333, 0.4188], ["Ga", 1.0, 0.3333, 0.4188], ["N", 0.0, 0.5, 0.4056], ["N", 0.1667, 0.8333, 0.4056], ["N", 0.0, 0.0, 0.4056], ["N", 0.1667, 0.3333, 0.4056], ["N", 0.3333, 0.6667, 0.4056], ["N", 0.3333, 0.1667, 0.4056], ["N", 0.5, 0.5, 0.4056], ["N", 0.6667, 0.8333, 0.4056], ["N", 0.5, 0.0, 0.4056], ["N", 0.6667, 0.3333, 0.4056], ["N", 0.8333, 0.6667, 0.4056], ["N", 0.8333, 0.1667, 0.4056], ["Ga", 0.0, 0.5, 0.3651], ["Ga", 0.1667, 0.8333, 0.3651], ["Ga", 0.0, 0.0, 0.3651], ["Ga", 0.1667, 0.3333, 0.3651], ["Ga", 0.3333, 0.6667, 0.3651], ["Ga", 0.3333, 0.1667, 0.3651], ["Ga", 0.5, 0.5, 0.3651], ["Ga", 0.6667, 0.8333, 0.3651], ["Ga", 0.5, 0.0, 0.3651], ["Ga", 0.6667, 0.3333, 0.3651], ["Ga", 0.8333, 0.6667, 0.3651], ["Ga", 0.8333, 0.1667, 0.3651], ["N", 0.1667, 0.6667, 0.3519], ["N", 0.3333, 1.0, 0.3519], ["N", 0.1667, 0.1667, 0.3519], ["N", 0.3333, 0.5, 0.3519], ["N", 0.5, 0.8333, 0.3519], ["N", 0.5, 0.3333, 0.3519], ["N", 0.6667, 0.6667, 0.3519], ["N", 0.8333, 1.0, 0.3519], ["N", 0.6667, 0.1667, 0.3519], ["N", 0.8333, 0.5, 0.3519], ["N", 0.0, 0.8333, 0.3519], ["N", 1.0, 0.3333, 0.3519], ["H", 0.3333, 1.0, 0.3308], ["H", 0.1667, 0.1667, 0.3308], ["H", 0.3333, 0.5, 0.3308], ["H", 0.5, 0.8333, 0.3308], ["H", 0.6667, 0.6667, 0.3308], ["H", 0.6667, 0.1667, 0.3308], ["H", 0.8333, 0.5, 0.3308], ["H", 0.0, 0.8333, 0.3308], ["H", 1.0, 0.3333, 0.3308], ["Ga", 0.0076, 0.5023, 0.9981], ["Ga", 0.1747, 0.8363, 0.9979], ["Ga", 0.0048, 0.0032, 0.0015], ["Ga", 0.173, 0.3369, 0.0012], ["Ga", 0.338, 0.6678, 1.0], ["Ga", 0.3408, 0.1683, 0.0014], ["Ga", 0.5069, 0.4989, 0.9974], ["Ga", 0.6709, 0.8338, 0.0021], ["Ga", 0.504, 0.0005, 0.001], ["Ga", 0.6716, 0.335, 0.997], ["Ga", 0.8376, 0.666, 0.9998], ["Ga", 0.8376, 0.1698, 0.0005], ["N", 0.1705, 0.6686, 0.0124], ["N", 0.3358, 0.999, 0.014], ["N", 0.1722, 0.1704, 0.0135], ["N", 0.3425, 0.5036, 0.0126], ["N", 0.5036, 0.8319, 0.0138], ["N", 0.5069, 0.3338, 0.0129], ["N", 0.6713, 0.6656, 0.0133], ["N", 0.8381, 0.0039, 0.0138], ["N", 0.6692, 0.1686, 0.013], ["N", 0.8399, 0.5009, 0.0123], ["N", 0.0062, 0.8337, 0.0127], ["N", 0.0065, 0.3375, 0.0135], ["Ga", 0.1665, 0.6668, 0.053], ["Ga", 0.3331, 0.9992, 0.0538], ["Ga", 0.1676, 0.1674, 0.0539], ["Ga", 0.3357, 0.5012, 0.0532], ["Ga", 0.5001, 0.833, 0.0539], ["Ga", 0.5019, 0.334, 0.0531], ["Ga", 0.667, 0.6655, 0.0534], ["Ga", 0.834, 0.0011, 0.054], ["Ga", 0.6668, 0.1677, 0.0532], ["Ga", 0.8341, 0.4996, 0.0528], ["Ga", 0.001, 0.8326, 0.0532], ["Ga", 0.0008, 0.3345, 0.0536], ["N", 0.0, 0.5, 0.0669], ["N", 0.1667, 0.8333, 0.0669], ["N", 0.0, 0.0, 0.0669], ["N", 0.1667, 0.3333, 0.0669], ["N", 0.3333, 0.6667, 0.0669], ["N", 0.3333, 0.1667, 0.0669], ["N", 0.5, 0.5, 0.0669], ["N", 0.6667, 0.8333, 0.0669], ["N", 0.5, 0.0, 0.0669], ["N", 0.6667, 0.3333, 0.0669], ["N", 0.8333, 0.6667, 0.0669], ["N", 0.8333, 0.1667, 0.0669], ["Ga", 0.0, 0.5, 0.1073], ["Ga", 0.1667, 0.8333, 0.1073], ["Ga", 0.0, 0.0, 0.1073], ["Ga", 0.1667, 0.3333, 0.1073], ["Ga", 0.3333, 0.6667, 0.1073], ["Ga", 0.3333, 0.1667, 0.1073], ["Ga", 0.5, 0.5, 0.1073], ["Ga", 0.6667, 0.8333, 0.1073], ["Ga", 0.5, 0.0, 0.1073], ["Ga", 0.6667, 0.3333, 0.1073], ["Ga", 0.8333, 0.6667, 0.1073], ["Ga", 0.8333, 0.1667, 0.1073], ["N", 0.1667, 0.6667, 0.1206], ["N", 0.3333, 1.0, 0.1206], ["N", 0.1667, 0.1667, 0.1206], ["N", 0.3333, 0.5, 0.1206], ["N", 0.5, 0.8333, 0.1206], ["N", 0.5, 0.3333, 0.1206], ["N", 0.6667, 0.6667, 0.1206], ["N", 0.8333, 1.0, 0.1206], ["N", 0.6667, 0.1667, 0.1206], ["N", 0.8333, 0.5, 0.1206], ["N", 0.0, 0.8333, 0.1206], ["N", 1.0, 0.3333, 0.1206], ["Ga", 0.1667, 0.6667, 0.161], ["Ga", 0.3333, 1.0, 0.161], ["Ga", 0.1667, 0.1667, 0.161], ["Ga", 0.3333, 0.5, 0.161], ["Ga", 0.5, 0.8333, 0.161], ["Ga", 0.5, 0.3333, 0.161], ["Ga", 0.6667, 0.6667, 0.161], ["Ga", 0.8333, 1.0, 0.161], ["Ga", 0.6667, 0.1667, 0.161], ["Ga", 0.8333, 0.5, 0.161], ["Ga", 0.0, 0.8333, 0.161], ["Ga", 1.0, 0.3333, 0.161], ["N", 0.0, 0.5, 0.1742], ["N", 0.1667, 0.8333, 0.1742], ["N", 0.0, 0.0, 0.1742], ["N", 0.1667, 0.3333, 0.1742], ["N", 0.3333, 0.6667, 0.1742], ["N", 0.3333, 0.1667, 0.1742], ["N", 0.5, 0.5, 0.1742], ["N", 0.6667, 0.8333, 0.1742], ["N", 0.5, 0.0, 0.1742], ["N", 0.6667, 0.3333, 0.1742], ["N", 0.8333, 0.6667, 0.1742], ["N", 0.8333, 0.1667, 0.1742], ["Ga", 0.0, 0.5, 0.2147], ["Ga", 0.1667, 0.8333, 0.2147], ["Ga", 0.0, 0.0, 0.2147], ["Ga", 0.1667, 0.3333, 0.2147], ["Ga", 0.3333, 0.6667, 0.2147], ["Ga", 0.3333, 0.1667, 0.2147], ["Ga", 0.5, 0.5, 0.2147], ["Ga", 0.6667, 0.8333, 0.2147], ["Ga", 0.5, 0.0, 0.2147], ["Ga", 0.6667, 0.3333, 0.2147], ["Ga", 0.8333, 0.6667, 0.2147], ["Ga", 0.8333, 0.1667, 0.2147], ["N", 0.1667, 0.6667, 0.2279], ["N", 0.3333, 1.0, 0.2279], ["N", 0.1667, 0.1667, 0.2279], ["N", 0.3333, 0.5, 0.2279], ["N", 0.5, 0.8333, 0.2279], ["N", 0.5, 0.3333, 0.2279], ["N", 0.6667, 0.6667, 0.2279], ["N", 0.8333, 1.0, 0.2279], ["N", 0.6667, 0.1667, 0.2279], ["N", 0.8333, 0.5, 0.2279], ["N", 0.0, 0.8333, 0.2279], ["N", 1.0, 0.3333, 0.2279], ["H", 0.3333, 1.0, 0.249], ["H", 0.1667, 0.1667, 0.249], ["H", 0.3333, 0.5, 0.249], ["H", 0.5, 0.8333, 0.249], ["H", 0.6667, 0.6667, 0.249], ["H", 0.6667, 0.1667, 0.249], ["H", 0.8333, 0.5, 0.249], ["H", 0.0, 0.8333, 0.249], ["H", 1.0, 0.3333, 0.249], ["O", 0.9868, 0.5169, 0.6176], ["O", 0.9491, 0.6648, 0.7798], ["O", 0.7846, 0.2588, 0.766], ["Nb", 0.4896, 0.3161, 0.6412], ["N", 0.5366, 0.4795, 0.9598], ["N", 0.4096, 0.8496, 0.9147], ["O", 0.4629, 0.9083, 0.7207], ["Nb", 0.1154, 0.6468, 0.867], ["N", 0.1373, 0.3169, 0.6165], ["Nb", 0.2195, 0.6685, 0.6956], ["O", 0.1524, 0.771, 0.7133], ["N", 0.0112, 0.4939, 0.9564], ["Nb", 0.6565, 0.4739, 0.9358], ["Nb", 0.8699, 0.2762, 0.8787], ["N", 0.7139, 0.3577, 0.9582], ["O", 0.8151, 0.9231, 0.9098], ["O", 0.565, 0.3523, 0.9026], ["Nb", 0.8383, 0.8389, 0.9428], ["O", 0.8245, 0.986, 0.7699], ["Si", 0.8208, 0.5466, 0.8327], ["N", 0.32, 0.2046, 0.6216], ["O", 0.4751, 0.257, 0.8502], ["O", 0.6677, 0.3823, 0.7039], ["Nb", 0.1383, 0.2082, 0.8841], ["O", 0.1373, 0.8295, 0.8712], ["Nb", 0.8513, 0.4686, 0.7689], ["O", 0.8588, 0.7878, 0.8701], ["N", 0.1375, 0.6243, 0.9066], ["O", 0.369, 0.659, 0.6175], ["O", 0.7037, 0.8374, 0.9645], ["O", 0.9444, 0.1597, 0.8727], ["Si", 0.6186, 0.5305, 0.7947], ["O", 0.4963, 0.5089, 0.6186], ["Nb", 0.767, 0.1109, 0.7865], ["O", 0.9813, 0.6481, 0.8402], ["O", 0.8098, 0.1849, 0.8221], ["O", 0.3975, 0.7068, 0.763], ["O", 0.7481, 0.6204, 0.8152], ["O", 0.0289, 0.4826, 0.7836], ["O", 0.5055, 0.488, 0.717], ["O", 0.4972, 0.9731, 0.6165], ["O", 0.5959, 0.7638, 0.877], ["O", 0.0228, 0.1866, 0.6697], ["O", 0.8514, 0.2034, 0.9635], ["O", 0.1168, 0.3453, 0.9076], ["Si", 0.3571, 0.8403, 0.9487], ["Si", 0.0227, 0.8713, 0.8814], ["Nb", 0.059, 0.7657, 0.7493], ["N", 0.3526, 0.8072, 0.6691], ["O", 0.2841, 0.3216, 0.859], ["O", 0.6825, 0.2301, 0.8705], ["Si", 0.7372, 0.7811, 0.8905], ["O", 0.7878, 0.15, 0.6162], ["Nb", 0.8662, 0.4605, 0.6966], ["O", 0.8568, 0.3064, 0.9158], ["N", 0.0248, 0.8492, 0.9165], ["O", 0.2977, 0.6952, 0.8579], ["O", 0.5694, 0.9968, 0.7827], ["O", 0.7212, 0.4771, 0.8593], ["O", 0.1841, 0.4142, 0.8142], ["O", 0.4073, 0.2803, 0.6787], ["Nb", 0.4148, 0.8792, 0.7583], ["Nb", 0.1851, 0.4829, 0.9357], ["O", 0.847, 0.6744, 0.616], ["O", 0.3602, 0.5699, 0.9145], ["Si", 0.8501, 0.3341, 0.9492], ["O", 0.321, 0.1388, 0.9638], ["N", 0.9276, 0.5503, 0.733], ["O", 0.9059, 0.0416, 0.7194], ["O", 0.6064, 0.4901, 0.6628], ["Nb", 0.1287, 0.1811, 0.6364], ["O", 0.8905, 0.2911, 0.7116], ["Si", 0.9527, 0.0103, 0.7495], ["O", 0.7047, 0.6698, 0.9157], ["Si", 0.5478, 0.4154, 0.6928], ["N", 0.2407, 0.8635, 0.7649], ["N", 0.0104, 0.988, 0.9621], ["O", 0.4806, 0.1197, 0.6552], ["O", 0.9766, 0.8786, 0.7439], ["N", 0.1989, 0.8424, 0.9561], ["O", 0.1036, 0.1376, 0.7594], ["Nb", 0.9925, 0.3761, 0.8152], ["O", 0.9908, 0.2291, 0.7901], ["O", 0.2677, 0.2117, 0.8103], ["O", 0.076, 0.5113, 0.682], ["O", 0.6056, 0.7691, 0.7195], ["N", 0.1701, 0.8322, 0.6237], ["Nb", 0.4632, 0.5934, 0.7426], ["O", 0.8464, 0.6733, 0.96], ["Nb", 0.5434, 0.8314, 0.6905], ["Si", 0.3814, 0.3096, 0.8343], ["O", 0.5249, 0.6993, 0.6627], ["O", 0.3192, 0.6804, 0.9606], ["O", 0.0127, 0.0191, 0.6168], ["O", 0.8023, 0.299, 0.6641], ["O", 0.8259, 0.4264, 0.8135], ["O", 0.647, 0.7911, 0.6157], ["Nb", 0.3505, 0.9255, 0.6417], ["O", 0.8589, 0.5502, 0.9135], ["O", 0.5844, 0.6205, 0.7724], ["O", 0.3088, 0.4246, 0.7597], ["O", 0.0842, 0.0298, 0.8694], ["N", 0.9084, 0.6084, 0.6723], ["Nb", 0.4133, 0.7241, 0.8918], ["O", 0.2054, 0.1542, 0.9141], ["O", 0.486, 0.966, 0.9642], ["N", 0.6833, 0.0149, 0.6745], ["O", 0.6654, 0.4423, 0.7742], ["O", 0.482, 0.444, 0.8147], ["N", 0.0006, 0.4314, 0.857], ["Nb", 0.1704, 0.013, 0.9428], ["Si", 0.5095, 0.663, 0.6294], ["Nb", 0.6772, 0.1522, 0.6441], ["O", 0.342, 0.6196, 0.7118], ["Nb", 0.9783, 0.658, 0.636], ["O", 0.6322, 0.2963, 0.6192], ["Si", 0.6074, 0.3269, 0.8722], ["Nb", 0.8733, 0.1436, 0.6926], ["O", 0.1936, 0.3766, 0.9631], ["Nb", 0.0207, 0.6627, 0.9307], ["Nb", 0.1899, 0.2914, 0.7859]]}, "structure_after_r2scan": {"lattice_angstrom": [[9.567, 5.524, 0.0], [-9.567, 5.524, 0.0], [0.0, 0.0, 48.392]], "sites_fractional": [["Ga", 0.9934, 0.4947, 0.5797], ["Ga", 0.1632, 0.8305, 0.5825], ["Ga", 0.9984, 0.0003, 0.579], ["Ga", 0.163, 0.3342, 0.5792], ["Ga", 0.3339, 0.6666, 0.5795], ["Ga", 0.3274, 0.1694, 0.5821], ["Ga", 0.4974, 0.5036, 0.58], ["Ga", 0.6662, 0.8329, 0.5791], ["Ga", 0.5014, 0.9976, 0.5768], ["Ga", 0.6593, 0.326, 0.5815], ["Ga", 0.8311, 0.6655, 0.5787], ["Ga", 0.8311, 0.1644, 0.5791], ["N", 0.1642, 0.6647, 0.5679], ["N", 0.3301, 0.0003, 0.5686], ["N", 0.1652, 0.167, 0.5658], ["N", 0.3299, 0.5003, 0.5661], ["N", 0.4984, 0.8302, 0.5649], ["N", 0.4968, 0.3339, 0.5682], ["N", 0.6666, 0.666, 0.5659], ["N", 0.8317, 0.999, 0.5663], ["N", 0.6655, 0.1669, 0.5659], ["N", 0.8253, 0.4938, 0.567], ["N", 0.0014, 0.8334, 0.567], ["N", 0.9947, 0.3315, 0.5661], ["Ga", 0.1666, 0.6668, 0.5268], ["Ga", 0.3318, 0.0002, 0.527], ["Ga", 0.1671, 0.1669, 0.5261], ["Ga", 0.3329, 0.5001, 0.526], ["Ga", 0.4999, 0.8323, 0.5254], ["Ga", 0.4996, 0.3334, 0.5271], ["Ga", 0.6666, 0.6665, 0.526], ["Ga", 0.8331, 0.9998, 0.526], ["Ga", 0.6672, 0.1677, 0.5258], ["Ga", 0.8317, 0.4986, 0.5265], ["Ga", 0.0009, 0.8337, 0.5264], ["Ga", 0.9995, 0.3332, 0.526], ["N", 0.0, 0.5, 0.5129], ["N", 0.1667, 0.8333, 0.5129], ["N", 0.0, 0.0, 0.5129], ["N", 0.1667, 0.3333, 0.5129], ["N", 0.3333, 0.6667, 0.5129], ["N", 0.3333, 0.1667, 0.5129], ["N", 0.5, 0.5, 0.5129], ["N", 0.6667, 0.8333, 0.5129], ["N", 0.5, 0.0, 0.5129], ["N", 0.6667, 0.3333, 0.5129], ["N", 0.8333, 0.6667, 0.5129], ["N", 0.8333, 0.1667, 0.5129], ["Ga", 0.0, 0.5, 0.4725], ["Ga", 0.1667, 0.8333, 0.4725], ["Ga", 0.0, 0.0, 0.4725], ["Ga", 0.1667, 0.3333, 0.4725], ["Ga", 0.3333, 0.6667, 0.4725], ["Ga", 0.3333, 0.1667, 0.4725], ["Ga", 0.5, 0.5, 0.4725], ["Ga", 0.6667, 0.8333, 0.4725], ["Ga", 0.5, 0.0, 0.4725], ["Ga", 0.6667, 0.3333, 0.4725], ["Ga", 0.8333, 0.6667, 0.4725], ["Ga", 0.8333, 0.1667, 0.4725], ["N", 0.1667, 0.6667, 0.4592], ["N", 0.3333, 1.0, 0.4592], ["N", 0.1667, 0.1667, 0.4592], ["N", 0.3333, 0.5, 0.4592], ["N", 0.5, 0.8333, 0.4592], ["N", 0.5, 0.3333, 0.4592], ["N", 0.6667, 0.6667, 0.4592], ["N", 0.8333, 1.0, 0.4592], ["N", 0.6667, 0.1667, 0.4592], ["N", 0.8333, 0.5, 0.4592], ["N", 0.0, 0.8333, 0.4592], ["N", 1.0, 0.3333, 0.4592], ["Ga", 0.1667, 0.6667, 0.4188], ["Ga", 0.3333, 1.0, 0.4188], ["Ga", 0.1667, 0.1667, 0.4188], ["Ga", 0.3333, 0.5, 0.4188], ["Ga", 0.5, 0.8333, 0.4188], ["Ga", 0.5, 0.3333, 0.4188], ["Ga", 0.6667, 0.6667, 0.4188], ["Ga", 0.8333, 1.0, 0.4188], ["Ga", 0.6667, 0.1667, 0.4188], ["Ga", 0.8333, 0.5, 0.4188], ["Ga", 0.0, 0.8333, 0.4188], ["Ga", 1.0, 0.3333, 0.4188], ["N", 0.0, 0.5, 0.4056], ["N", 0.1667, 0.8333, 0.4056], ["N", 0.0, 0.0, 0.4056], ["N", 0.1667, 0.3333, 0.4056], ["N", 0.3333, 0.6667, 0.4056], ["N", 0.3333, 0.1667, 0.4056], ["N", 0.5, 0.5, 0.4056], ["N", 0.6667, 0.8333, 0.4056], ["N", 0.5, 0.0, 0.4056], ["N", 0.6667, 0.3333, 0.4056], ["N", 0.8333, 0.6667, 0.4056], ["N", 0.8333, 0.1667, 0.4056], ["Ga", 0.0, 0.5, 0.3651], ["Ga", 0.1667, 0.8333, 0.3651], ["Ga", 0.0, 0.0, 0.3651], ["Ga", 0.1667, 0.3333, 0.3651], ["Ga", 0.3333, 0.6667, 0.3651], ["Ga", 0.3333, 0.1667, 0.3651], ["Ga", 0.5, 0.5, 0.3651], ["Ga", 0.6667, 0.8333, 0.3651], ["Ga", 0.5, 0.0, 0.3651], ["Ga", 0.6667, 0.3333, 0.3651], ["Ga", 0.8333, 0.6667, 0.3651], ["Ga", 0.8333, 0.1667, 0.3651], ["N", 0.1667, 0.6667, 0.3519], ["N", 0.3333, 1.0, 0.3519], ["N", 0.1667, 0.1667, 0.3519], ["N", 0.3333, 0.5, 0.3519], ["N", 0.5, 0.8333, 0.3519], ["N", 0.5, 0.3333, 0.3519], ["N", 0.6667, 0.6667, 0.3519], ["N", 0.8333, 1.0, 0.3519], ["N", 0.6667, 0.1667, 0.3519], ["N", 0.8333, 0.5, 0.3519], ["N", 0.0, 0.8333, 0.3519], ["N", 1.0, 0.3333, 0.3519], ["H", 0.3333, 1.0, 0.3308], ["H", 0.1667, 0.1667, 0.3308], ["H", 0.3333, 0.5, 0.3308], ["H", 0.5, 0.8333, 0.3308], ["H", 0.6667, 0.6667, 0.3308], ["H", 0.6667, 0.1667, 0.3308], ["H", 0.8333, 0.5, 0.3308], ["H", 0.0, 0.8333, 0.3308], ["H", 1.0, 0.3333, 0.3308], ["Ga", 0.0044, 0.503, 0.9981], ["Ga", 0.171, 0.8356, 0.9979], ["Ga", 0.0021, 0.003, 0.0015], ["Ga", 0.1702, 0.3378, 0.0011], ["Ga", 0.335, 0.6681, 0.9998], ["Ga", 0.3369, 0.1672, 0.0013], ["Ga", 0.5042, 0.4991, 0.9976], ["Ga", 0.6688, 0.834, 0.0026], ["Ga", 0.5006, 0.9998, 0.001], ["Ga", 0.6684, 0.3347, 0.9976], ["Ga", 0.8349, 0.6663, 0.9998], ["Ga", 0.8351, 0.1708, 0.0007], ["N", 0.1681, 0.6686, 0.0125], ["N", 0.3328, 0.9986, 0.014], ["N", 0.1694, 0.171, 0.0134], ["N", 0.3398, 0.5042, 0.0125], ["N", 0.5011, 0.8317, 0.0138], ["N", 0.5035, 0.3332, 0.013], ["N", 0.669, 0.6655, 0.0134], ["N", 0.8361, 0.0048, 0.0138], ["N", 0.6661, 0.1677, 0.0131], ["N", 0.8374, 0.5015, 0.0125], ["N", 0.0036, 0.8338, 0.0128], ["N", 0.0043, 0.3384, 0.0135], ["Ga", 0.1661, 0.6668, 0.053], ["Ga", 0.3326, 0.9992, 0.0537], ["Ga", 0.1673, 0.1676, 0.0538], ["Ga", 0.3353, 0.5012, 0.0532], ["Ga", 0.4996, 0.8329, 0.0539], ["Ga", 0.5014, 0.3337, 0.0531], ["Ga", 0.6668, 0.6654, 0.0535], ["Ga", 0.8339, 0.0013, 0.054], ["Ga", 0.6662, 0.1674, 0.0533], ["Ga", 0.834, 0.4999, 0.0529], ["Ga", 0.0008, 0.8325, 0.0532], ["Ga", 0.0007, 0.3347, 0.0536], ["N", 0.0, 0.5, 0.0669], ["N", 0.1667, 0.8333, 0.0669], ["N", 0.0, 0.0, 0.0669], ["N", 0.1667, 0.3333, 0.0669], ["N", 0.3333, 0.6667, 0.0669], ["N", 0.3333, 0.1667, 0.0669], ["N", 0.5, 0.5, 0.0669], ["N", 0.6667, 0.8333, 0.0669], ["N", 0.5, 0.0, 0.0669], ["N", 0.6667, 0.3333, 0.0669], ["N", 0.8333, 0.6667, 0.0669], ["N", 0.8333, 0.1667, 0.0669], ["Ga", 0.0, 0.5, 0.1073], ["Ga", 0.1667, 0.8333, 0.1073], ["Ga", 0.0, 0.0, 0.1073], ["Ga", 0.1667, 0.3333, 0.1073], ["Ga", 0.3333, 0.6667, 0.1073], ["Ga", 0.3333, 0.1667, 0.1073], ["Ga", 0.5, 0.5, 0.1073], ["Ga", 0.6667, 0.8333, 0.1073], ["Ga", 0.5, 0.0, 0.1073], ["Ga", 0.6667, 0.3333, 0.1073], ["Ga", 0.8333, 0.6667, 0.1073], ["Ga", 0.8333, 0.1667, 0.1073], ["N", 0.1667, 0.6667, 0.1206], ["N", 0.3333, 1.0, 0.1206], ["N", 0.1667, 0.1667, 0.1206], ["N", 0.3333, 0.5, 0.1206], ["N", 0.5, 0.8333, 0.1206], ["N", 0.5, 0.3333, 0.1206], ["N", 0.6667, 0.6667, 0.1206], ["N", 0.8333, 1.0, 0.1206], ["N", 0.6667, 0.1667, 0.1206], ["N", 0.8333, 0.5, 0.1206], ["N", 0.0, 0.8333, 0.1206], ["N", 1.0, 0.3333, 0.1206], ["Ga", 0.1667, 0.6667, 0.161], ["Ga", 0.3333, 1.0, 0.161], ["Ga", 0.1667, 0.1667, 0.161], ["Ga", 0.3333, 0.5, 0.161], ["Ga", 0.5, 0.8333, 0.161], ["Ga", 0.5, 0.3333, 0.161], ["Ga", 0.6667, 0.6667, 0.161], ["Ga", 0.8333, 1.0, 0.161], ["Ga", 0.6667, 0.1667, 0.161], ["Ga", 0.8333, 0.5, 0.161], ["Ga", 0.0, 0.8333, 0.161], ["Ga", 1.0, 0.3333, 0.161], ["N", 0.0, 0.5, 0.1742], ["N", 0.1667, 0.8333, 0.1742], ["N", 0.0, 0.0, 0.1742], ["N", 0.1667, 0.3333, 0.1742], ["N", 0.3333, 0.6667, 0.1742], ["N", 0.3333, 0.1667, 0.1742], ["N", 0.5, 0.5, 0.1742], ["N", 0.6667, 0.8333, 0.1742], ["N", 0.5, 0.0, 0.1742], ["N", 0.6667, 0.3333, 0.1742], ["N", 0.8333, 0.6667, 0.1742], ["N", 0.8333, 0.1667, 0.1742], ["Ga", 0.0, 0.5, 0.2147], ["Ga", 0.1667, 0.8333, 0.2147], ["Ga", 0.0, 0.0, 0.2147], ["Ga", 0.1667, 0.3333, 0.2147], ["Ga", 0.3333, 0.6667, 0.2147], ["Ga", 0.3333, 0.1667, 0.2147], ["Ga", 0.5, 0.5, 0.2147], ["Ga", 0.6667, 0.8333, 0.2147], ["Ga", 0.5, 0.0, 0.2147], ["Ga", 0.6667, 0.3333, 0.2147], ["Ga", 0.8333, 0.6667, 0.2147], ["Ga", 0.8333, 0.1667, 0.2147], ["N", 0.1667, 0.6667, 0.2279], ["N", 0.3333, 1.0, 0.2279], ["N", 0.1667, 0.1667, 0.2279], ["N", 0.3333, 0.5, 0.2279], ["N", 0.5, 0.8333, 0.2279], ["N", 0.5, 0.3333, 0.2279], ["N", 0.6667, 0.6667, 0.2279], ["N", 0.8333, 1.0, 0.2279], ["N", 0.6667, 0.1667, 0.2279], ["N", 0.8333, 0.5, 0.2279], ["N", 0.0, 0.8333, 0.2279], ["N", 1.0, 0.3333, 0.2279], ["H", 0.3333, 1.0, 0.249], ["H", 0.1667, 0.1667, 0.249], ["H", 0.3333, 0.5, 0.249], ["H", 0.5, 0.8333, 0.249], ["H", 0.6667, 0.6667, 0.249], ["H", 0.6667, 0.1667, 0.249], ["H", 0.8333, 0.5, 0.249], ["H", 0.0, 0.8333, 0.249], ["H", 1.0, 0.3333, 0.249], ["O", 0.966, 0.4892, 0.6177], ["O", 0.9232, 0.6445, 0.7783], ["O", 0.7627, 0.2386, 0.7649], ["Nb", 0.4633, 0.2411, 0.646], ["N", 0.5266, 0.4757, 0.9601], ["N", 0.3958, 0.8463, 0.9145], ["O", 0.4457, 0.8874, 0.7217], ["Nb", 0.0976, 0.6401, 0.865], ["N", 0.1426, 0.3209, 0.6173], ["Nb", 0.1984, 0.6533, 0.696], ["O", 0.1263, 0.7562, 0.7113], ["N", 0.0031, 0.4955, 0.9565], ["Nb", 0.6436, 0.47, 0.9356], ["Nb", 0.8544, 0.2691, 0.8795], ["N", 0.7044, 0.3572, 0.9588], ["O", 0.7986, 0.9169, 0.9101], ["O", 0.552, 0.3475, 0.9028], ["Nb", 0.8295, 0.8362, 0.9426], ["O", 0.7984, 0.968, 0.7694], ["Si", 0.8009, 0.5346, 0.8315], ["N", 0.3126, 0.1884, 0.6222], ["O", 0.4579, 0.2452, 0.8512], ["O", 0.6421, 0.3642, 0.7064], ["Nb", 0.1232, 0.204, 0.8843], ["O", 0.1119, 0.818, 0.8703], ["Nb", 0.8296, 0.45, 0.768], ["O", 0.839, 0.7817, 0.8703], ["N", 0.1248, 0.6192, 0.9049], ["O", 0.3743, 0.7009, 0.6189], ["O", 0.6987, 0.8373, 0.9651], ["O", 0.9269, 0.1515, 0.8733], ["Si", 0.5932, 0.5085, 0.7936], ["O", 0.486, 0.5362, 0.6167], ["Nb", 0.7426, 0.0931, 0.7863], ["O", 0.9627, 0.6381, 0.8379], ["O", 0.7833, 0.1715, 0.8219], ["O", 0.3809, 0.6898, 0.7643], ["O", 0.7225, 0.6026, 0.8141], ["O", 0.0042, 0.4621, 0.7832], ["O", 0.4608, 0.4524, 0.7158], ["O", 0.5168, 0.9786, 0.6146], ["O", 0.5753, 0.7571, 0.8778], ["O", 0.0239, 0.1828, 0.67], ["O", 0.845, 0.2062, 0.9639], ["O", 0.1002, 0.3396, 0.9079], ["Si", 0.3469, 0.8376, 0.9486], ["Si", 0.0032, 0.8661, 0.881], ["Nb", 0.0339, 0.7473, 0.7478], ["N", 0.3503, 0.7871, 0.6722], ["O", 0.2727, 0.3185, 0.86], ["O", 0.6657, 0.2202, 0.8718], ["Si", 0.7174, 0.7748, 0.8908], ["O", 0.8012, 0.1492, 0.617], ["Nb", 0.8349, 0.4437, 0.6957], ["O", 0.8453, 0.3072, 0.9162], ["N", 0.0126, 0.8461, 0.9163], ["O", 0.2805, 0.6941, 0.856], ["O", 0.5442, 0.9813, 0.7834], ["O", 0.7076, 0.4675, 0.8591], ["O", 0.1556, 0.3898, 0.8155], ["O", 0.3821, 0.2162, 0.6844], ["Nb", 0.3933, 0.8584, 0.7591], ["Nb", 0.1736, 0.4808, 0.9354], ["O", 0.8605, 0.6722, 0.6163], ["O", 0.3477, 0.5685, 0.9145], ["Si", 0.8409, 0.3351, 0.9494], ["O", 0.3077, 0.1331, 0.964], ["N", 0.9088, 0.5333, 0.7319], ["O", 0.8962, 0.0417, 0.7204], ["O", 0.5503, 0.4274, 0.6622], ["Nb", 0.1268, 0.1797, 0.6365], ["O", 0.8999, 0.3002, 0.7096], ["Si", 0.9304, 0.9927, 0.7501], ["O", 0.6911, 0.6651, 0.9159], ["Si", 0.5071, 0.3712, 0.6943], ["N", 0.2132, 0.8354, 0.7641], ["N", 0.0023, 0.9844, 0.9623], ["O", 0.4632, 0.0649, 0.6552], ["O", 0.9469, 0.858, 0.7435], ["N", 0.187, 0.8368, 0.9562], ["O", 0.0803, 0.1103, 0.7622], ["Nb", 0.965, 0.3577, 0.8154], ["O", 0.9644, 0.2085, 0.7907], ["O", 0.2411, 0.1887, 0.8132], ["O", 0.0596, 0.5289, 0.6742], ["O", 0.5705, 0.7354, 0.7199], ["N", 0.169, 0.8048, 0.6238], ["Nb", 0.4229, 0.5606, 0.7422], ["O", 0.8381, 0.6729, 0.9601], ["Nb", 0.5374, 0.8259, 0.6917], ["Si", 0.3615, 0.2943, 0.8352], ["O", 0.5248, 0.6989, 0.6627], ["O", 0.3098, 0.6785, 0.9607], ["O", 0.0104, 0.0193, 0.6168], ["O", 0.7721, 0.2771, 0.6652], ["O", 0.8028, 0.4115, 0.8127], ["O", 0.6515, 0.8144, 0.6164], ["Nb", 0.3508, 0.8627, 0.6373], ["O", 0.8472, 0.5468, 0.9144], ["O", 0.5529, 0.5911, 0.771], ["O", 0.2797, 0.3978, 0.7618], ["O", 0.0674, 0.0251, 0.8695], ["N", 0.8637, 0.5847, 0.6713], ["Nb", 0.3904, 0.7187, 0.8911], ["O", 0.1906, 0.1509, 0.9142], ["O", 0.4748, 0.9629, 0.9644], ["N", 0.6843, 0.0033, 0.6757], ["O", 0.6426, 0.4199, 0.7739], ["O", 0.4587, 0.4227, 0.8142], ["N", 0.9796, 0.4219, 0.8566], ["Nb", 0.1598, 0.0093, 0.9425], ["Si", 0.515, 0.6826, 0.6293], ["Nb", 0.6717, 0.1251, 0.643], ["O", 0.2783, 0.5694, 0.7169], ["Nb", 0.9705, 0.6318, 0.6381], ["O", 0.6163, 0.2693, 0.6198], ["Si", 0.5925, 0.3186, 0.8724], ["Nb", 0.8745, 0.1449, 0.6925], ["O", 0.1857, 0.3775, 0.963], ["Nb", 0.0123, 0.6614, 0.9298], ["Nb", 0.1627, 0.2654, 0.788]]}, "definitions": "The barrier for holes is the channel's valence edge less the insulator's, and that for electrons is the insulator's conduction edge less the channel's. By our own rule, the glass's valence edge passes over one filled level for every 20 anions, which in oxides usually puts it 0.2 to 0.7 eV under the highest, and with nitrogen can put it further. Its conduction edge passes over up to as many empty levels that are spread over fewer than ten atoms.", "run_times": ["r²SCAN and HSE06 on the channel's crystal (4 atoms): 11 s on 16 vCPUs (Intel Xeon).", "melt, quench and vibrations of the glass with PET-MAD, 6 runs (107 atoms): 812 to 2,310 s each on 4 vCPUs (AMD EPYC, Intel Xeon).", "r²SCAN relaxation of the glass in the DFT code, 6 runs (107 atoms): 231 to 570 s each on 16 vCPUs (AMD EPYC, Intel Xeon).", "levels of the glass in the DFT code, once with HSE06 and twice with dielectric-dependent PBE0, 6 runs (107 atoms): 359 to 944 s each on 16 vCPUs (AMD EPYC, Intel Xeon).", "melt and quench of the insulator on the channel with PET-MAD, 10 runs (289 atoms): 555 to 2,943 s each on 16 vCPUs (AMD EPYC, Intel Xeon).", "r²SCAN relaxation of the stack in the DFT code, 10 runs (379 atoms): 423 to 1,309 s each on 16 vCPUs (AMD EPYC, Intel Xeon)."]}